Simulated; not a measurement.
{"formula": "Th2Ru6C5", "space_group": "P4/mbm", "property": "band gap", "method": {"name": "HSE06, without phonons or spin–orbit coupling", "program": "dft", "known_error": "In our tests HSE06 closed several narrow gaps, of up to 0.3 eV, and an optical one of 0.75 eV. A zero can also be false where the real crystal has a lower symmetry."}, "structure": {"cell": {"a": 9.103, "c": 4.179}, "sites": [["Th", "4g", 0.1736, 0.6736, 0], ["Ru", "2a", 0, 0, 0], ["Ru", "2c", 0, 0.5, 0.5], ["Ru", "8j", 0.0714, 0.2115, 0.5], ["C", "2b", 0, 0, 0.5], ["C", "8k", 0.374, 0.874, 0.1712]], "relaxed_in": "r²SCAN", "starting_structure": "a measured one from the Crystallography Open Database"}, "values": {"band_gap_eV": 0.0, "band_gap_with_spin_orbit_eV": null}, "ground_state": {"method": "r²SCAN", "program": "dft", "energy_above_hull_meV_per_atom": 0, "band_gap_eV": 0.0, "band_gap_with_spin_orbit_eV": 0.0, "magnetic_order": "none"}, "notes_on_the_results": {"notes": ["HSE06 with spin–orbit coupling wasn't run, since so plain a metal would have no gap with it either."]}, "run_times": {"this_property": ["HSE06 single point with band energies (26 atoms, 63 k-points, bands at 11 k-points): 68 s on 16 vCPUs (AMD EPYC)."]}}